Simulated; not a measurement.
{"formula": "Sr2CuFeO3S", "space_group": "P4/nmm", "property": "effective masses", "method": {"name": "HSE06 without spin–orbit coupling or phonons, as the bare bands' conductivity masses, averaged over each edge's carriers at 300 K", "program": "dft"}, "notes": ["The masses are averaged over any magnetic domains, with the moments held in their order, which a real crystal may have lost at 300 K.", "Holes at 300 K, from the DFT code's levels in HSE06, without spin–orbit coupling, which isn't set up here for magnets. The sums are on a k-mesh of 2,904 points, which is filled where there are carriers. HSE06's levels were found at 184 distinct points, and give a gap of 2.45 eV.", "The remaining notes are on the crystal's structure and ground state.", "r²SCAN can choose the wrong magnetic order, or give one to a crystal that really has none."], "caution": "Some of these results are doubtful; see the notes after them.", "values": {"electron_mass_mₑ": 21, "electron_mass_in_the_lightest_direction_mₑ": 14, "electron_mass_in_the_heaviest_direction_mₑ": "over 50", "electron_density_of_states_mass_mₑ": 13, "effective_density_of_conduction_states_at_300_K_per_cm3": 1.2e+21, "hole_mass_mₑ": 1.3, "hole_mass_in_the_lightest_direction_mₑ": 0.87, "hole_mass_in_the_heaviest_direction_mₑ": "over 50", "hole_density_of_states_mass_mₑ": 3.3, "effective_density_of_valence_states_at_300_K_per_cm3": 1.5e+20}, "structure": {"origin_choice": 2, "cell": {"a": 3.883, "c": 15.687}, "sites": [["Sr", "2c", 0.25, 0.25, 0.1841], ["Sr", "2c", 0.25, 0.25, 0.4117], ["Cu", "2a", 0.75, 0.25, 0], ["Fe", "2c", 0.25, 0.25, 0.6898], ["O", "2c", 0.25, 0.25, 0.5688], ["O", "4f", 0.75, 0.25, 0.2883], ["S", "2c", 0.25, 0.25, 0.9102]], "relaxed_in": "r²SCAN", "starting_structure": "a calculated one from the Materials Project"}, "ground_state": {"method": "r²SCAN", "program": "dft", "energy_above_hull_meV_per_atom": 0, "magnetic_order": "antiferromagnetic"}, "notes_on_the_results": {"notes": ["Electrons at 300 K, from the DFT code's levels in HSE06, without spin–orbit coupling, which isn't set up here for magnets. The sums are on a k-mesh of 800 points, which is filled where there are carriers. HSE06's levels were found at 181 distinct points, and give a gap of 2.45 eV.", "Over all their valleys, the conductivity mass is 13.9 mₑ in the ab plane and 880 along c, with a harmonic mean of 20.7. The density-of-states mass is 13.1 mₑ, and so the complexity factor is 0.5, which is that mass over the conductivity mass's harmonic mean in all three directions, both unrounded, to the power 3/2. Somewhere among the calculated states within 0.1 eV of the edge, the band meets the next of its spin.", "A mass over 50 mₑ is only rough.", "The magnetic cell is twice as large as the crystal's primitive cell. That folds the bands, so the next band can be the same one, brought from another wavevector.", "Over all their valleys, the conductivity mass is 0.87 mₑ in the ab plane and over 1000 along c, with a harmonic mean of 1.30. The density-of-states mass is 3.25 mₑ, and so the complexity factor is 4.0, which is that mass over the conductivity mass's harmonic mean in all three directions, both unrounded, to the power 3/2. Somewhere among the calculated states within 0.1 eV of the edge, the band meets the next of its spin.", "Real carriers in bands so narrow often hop as small polarons, which are left out.", "The remaining notes are on the crystal's structure and ground state.", "Without a U, the gap in r²SCAN of a compound with moments on an open d shell can be several times too narrow."], "on_the_method": {"known_error": "We have no test on magnets or on bands so narrow, and in our tests on 15 crystals without moments and with gaps over 1 eV, HSE06's electron masses were typically 10% from the measured ones, while holes' are less sure."}}, "run_times": {"this_property": ["HSE06 single point with band energies, 51 runs (32 atoms, 18 k-points, spin-polarised): from 8.2 min (bands at 7 k-points) to 25 min (bands at 8 k-points) on 16 vCPUs, summing to 12 h."]}}